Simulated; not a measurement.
{"series": "Ions by the loss of OH from AlClₙ(OH), in the gas", "what_changes": "the number of Cl ligands, n", "about": "These values are gathered from the members' own records, and the series may have further members that aren't given here. A pair of members is compared in the methods that have both. The methods disagree on it if two put it in opposite orders, each by more than any stated margin, and it's otherwise too close to tell if one is within that margin. Signs are counted likewise. A percentage is null where the mean size is within the margin. Agreement between methods doesn't show that they're right.", "quantities": [{"quantity": "the threshold at 0 K of dissociative attachment, with the electron on what is lost, in eV", "methods_and_checks": ["A threshold is the least energy that an electron has to bring for the parts at rest, with no barrier or resonance calculated, and a negative one means that the step gives out energy. Single points in PySCF, in a triple-zeta basis with diffuse functions (quadruple zeta for CCSD(T)), on ωB97X-D3(BJ) structures, with a shared spin–orbit shift and, unless the value is vertical, zero-point energy. A member may never have been made. Each ion has the lowest form that any start reached. Other isomers weren't searched for, and may lie lower. Thresholds of attachment aren't checked against measurements."], "members": [{"member": "e⁻ + Al(OH) → Al + OH⁻", "ωB97M-V": 3.97, "PBE0-D3(BJ)": 3.82, "r²SCAN-D4": 3.84, "B2GP-PLYP-D3(BJ)": 3.84, "CCSD(T)": 3.84}, {"member": "e⁻ + AlCl(OH) → AlCl + OH⁻", "ωB97M-V": 1.5, "PBE0-D3(BJ)": 1.82, "r²SCAN-D4": 2.01, "B2GP-PLYP-D3(BJ)": 1.68, "CCSD(T)": 1.62}, {"member": "e⁻ + AlCl2(OH) → AlCl2 + OH⁻", "ωB97M-V": 3.75, "PBE0-D3(BJ)": 3.59, "r²SCAN-D4": 3.61, "B2GP-PLYP-D3(BJ)": 3.65, "CCSD(T)": 3.7}], "agreement": {"margin": 0.05, "all methods": {"on_each_member's_sign": {"agree": 3, "disagree": 0}, "on_each_pair's_order": {"agree": 3, "disagree": 0}}, "PBE0-D3(BJ) against ωB97M-V": {"on_each_member's_sign": {"agree": 3, "disagree": 0}, "on_each_pair's_order": {"agree": 3, "disagree": 0}, "mean_difference": 0.00333, "mean_absolute_difference_as_percent_of_the_mean_size": 6.8, "mean_absolute_difference_in_changes_between_members_as_percent_of_their_mean_size": 19.4}, "r²SCAN-D4 against ωB97M-V": {"on_each_member's_sign": {"agree": 3, "disagree": 0}, "on_each_pair's_order": {"agree": 3, "disagree": 0}, "mean_difference": 0.08, "mean_absolute_difference_as_percent_of_the_mean_size": 8.5, "mean_absolute_difference_in_changes_between_members_as_percent_of_their_mean_size": 26.3}, "B2GP-PLYP-D3(BJ) against ωB97M-V": {"on_each_member's_sign": {"agree": 3, "disagree": 0}, "on_each_pair's_order": {"agree": 3, "disagree": 0}, "mean_difference": -0.0167, "mean_absolute_difference_as_percent_of_the_mean_size": 4.4, "mean_absolute_difference_in_changes_between_members_as_percent_of_their_mean_size": 12.6}, "CCSD(T) against ωB97M-V": {"on_each_member's_sign": {"agree": 3, "disagree": 0}, "on_each_pair's_order": {"agree": 3, "disagree": 0}, "mean_difference": -0.02, "mean_absolute_difference_as_percent_of_the_mean_size": 3.3, "mean_absolute_difference_in_changes_between_members_as_percent_of_their_mean_size": 10.1}}}, {"quantity": "the threshold at 0 K of dissociative ionisation, in eV", "methods_and_checks": ["A threshold is the least energy that an electron has to bring for the parts at rest, with no barrier or resonance calculated, and a negative one means that the step gives out energy. Single points in PySCF, in a triple-zeta basis with diffuse functions (quadruple zeta for CCSD(T)), on ωB97X-D3(BJ) structures, with a shared spin–orbit shift and, unless the value is vertical, zero-point energy. A member may never have been made. Each ion has the lowest form that any start reached. Other isomers weren't searched for, and may lie lower. The check that follows covers only the members that are marked as within it. On 16 measured thresholds of dissociative ionisation (of halomethanes, three hydrides and three carbonyls), ωB97M-V is off by a mean of 0.25 eV (2.1%), which passes the limit of 3% that was set beforehand, as do its trends."], "members": [{"member": "e⁻ + Al(OH) → Al⁺ + OH + 2 e⁻", "ωB97M-V": 11.34, "PBE0-D3(BJ)": 11.48, "r²SCAN-D4": 11.61, "B2GP-PLYP-D3(BJ)": 11.46, "CCSD(T)": 11.59}, {"member": "e⁻ + AlCl(OH) → AlCl⁺ + OH + 2 e⁻", "ωB97M-V": 12.49, "PBE0-D3(BJ)": 12.53, "r²SCAN-D4": 12.6, "B2GP-PLYP-D3(BJ)": 12.56, "CCSD(T)": 12.65}, {"member": "e⁻ + AlCl2(OH) → AlCl2⁺ + OH + 2 e⁻", "ωB97M-V": 13.19, "PBE0-D3(BJ)": 13.11, "r²SCAN-D4": 13.18, "B2GP-PLYP-D3(BJ)": 13.2, "CCSD(T)": 13.3}], "agreement": {"margin": 0.05, "all methods": {"on_each_member's_sign": {"agree": 3, "disagree": 0}, "on_each_pair's_order": {"agree": 3, "disagree": 0}}, "PBE0-D3(BJ) against ωB97M-V": {"on_each_member's_sign": {"agree": 3, "disagree": 0}, "on_each_pair's_order": {"agree": 3, "disagree": 0}, "mean_difference": 0.0333, "mean_absolute_difference_as_percent_of_the_mean_size": 0.7, "mean_absolute_difference_in_changes_between_members_as_percent_of_their_mean_size": 11.9}, "r²SCAN-D4 against ωB97M-V": {"on_each_member's_sign": {"agree": 3, "disagree": 0}, "on_each_pair's_order": {"agree": 3, "disagree": 0}, "mean_difference": 0.123, "mean_absolute_difference_as_percent_of_the_mean_size": 1.1, "mean_absolute_difference_in_changes_between_members_as_percent_of_their_mean_size": 15.1}, "B2GP-PLYP-D3(BJ) against ωB97M-V": {"on_each_member's_sign": {"agree": 3, "disagree": 0}, "on_each_pair's_order": {"agree": 3, "disagree": 0}, "mean_difference": 0.0667, "mean_absolute_difference_as_percent_of_the_mean_size": 0.5, "mean_absolute_difference_in_changes_between_members_as_percent_of_their_mean_size": 5.9}, "CCSD(T) against ωB97M-V": {"on_each_member's_sign": {"agree": 3, "disagree": 0}, "on_each_pair's_order": {"agree": 3, "disagree": 0}, "mean_difference": 0.173, "mean_absolute_difference_as_percent_of_the_mean_size": 1.4, "mean_absolute_difference_in_changes_between_members_as_percent_of_their_mean_size": 7.6}}}, {"quantity": "the threshold at 0 K of dissociative attachment, with the electron on what remains, in eV", "methods_and_checks": ["A threshold is the least energy that an electron has to bring for the parts at rest, with no barrier or resonance calculated, and a negative one means that the step gives out energy. Single points in PySCF, in a triple-zeta basis with diffuse functions (quadruple zeta for CCSD(T)), on ωB97X-D3(BJ) structures, with a shared spin–orbit shift and, unless the value is vertical, zero-point energy. A member may never have been made. Each ion has the lowest form that any start reached. Other isomers weren't searched for, and may lie lower. Thresholds of attachment aren't checked against measurements."], "members": [{"member": "e⁻ + Al(OH) → Al⁻ + OH", "ωB97M-V": 5.36, "PBE0-D3(BJ)": 4.89, "r²SCAN-D4": 4.87, "B2GP-PLYP-D3(BJ)": 5.28, "CCSD(T)": 5.19}, {"member": "e⁻ + AlCl(OH) → AlCl⁻ + OH", "ωB97M-V": 3.2, "PBE0-D3(BJ)": 3.12, "r²SCAN-D4": 3.3, "B2GP-PLYP-D3(BJ)": 3.33, "CCSD(T)": 3.26}, {"member": "e⁻ + AlCl2(OH) → AlCl2⁻ + OH", "ωB97M-V": 3.03, "PBE0-D3(BJ)": 2.95, "r²SCAN-D4": 3.13, "B2GP-PLYP-D3(BJ)": 3.14, "CCSD(T)": 3.13}], "agreement": {"margin": 0.05, "all methods": {"on_each_member's_sign": {"agree": 3, "disagree": 0}, "on_each_pair's_order": {"agree": 3, "disagree": 0}}, "PBE0-D3(BJ) against ωB97M-V": {"on_each_member's_sign": {"agree": 3, "disagree": 0}, "on_each_pair's_order": {"agree": 3, "disagree": 0}, "mean_difference": -0.21, "mean_absolute_difference_as_percent_of_the_mean_size": 5.4, "mean_absolute_difference_in_changes_between_members_as_percent_of_their_mean_size": 16.7}, "r²SCAN-D4 against ωB97M-V": {"on_each_member's_sign": {"agree": 3, "disagree": 0}, "on_each_pair's_order": {"agree": 3, "disagree": 0}, "mean_difference": -0.0967, "mean_absolute_difference_as_percent_of_the_mean_size": 6.0, "mean_absolute_difference_in_changes_between_members_as_percent_of_their_mean_size": 25.3}, "B2GP-PLYP-D3(BJ) against ωB97M-V": {"on_each_member's_sign": {"agree": 3, "disagree": 0}, "on_each_pair's_order": {"agree": 3, "disagree": 0}, "mean_difference": 0.0533, "mean_absolute_difference_as_percent_of_the_mean_size": 2.8, "mean_absolute_difference_in_changes_between_members_as_percent_of_their_mean_size": 9.0}, "CCSD(T) against ωB97M-V": {"on_each_member's_sign": {"agree": 3, "disagree": 0}, "on_each_pair's_order": {"agree": 3, "disagree": 0}, "mean_difference": -0.00333, "mean_absolute_difference_as_percent_of_the_mean_size": 2.8, "mean_absolute_difference_in_changes_between_members_as_percent_of_their_mean_size": 11.6}}}]}